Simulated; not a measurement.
{"conductor": "W (bcc)", "space_group": "Im-3m (229)", "shape": "a free-standing (110) film", "atoms_in_the_bare_cut's_repeat": "W3", "cover_on_the_upper_face": "Cl", "nominal_thickness_nm_at_r²SCAN's_lattice": 0.67, "series": ["The (110) films of W (bcc), with Cl on the upper face", "Covers on the 0.67 nm (110) film of W (bcc)"], "about": "The ballistic conductance counts the channels that are open along the current, with the atoms at rest. It's the most that this perfect periodic structure could pass, with ideal contacts, and isn't a resistivity: a real line conducts far less once it's longer than a mean free path, and roughness can scatter its surface's states most.", "method": "Plane-wave PAW DFT in VASP, in r²SCAN, PBEsol, RPBE and PBEsol+SOC, at 450 eV, with the datasets Cl and W_sv, about 13 Å of vacuum and no dipole correction. The structure is r²SCAN's, and in PBEsol and RPBE it's scaled evenly to that method's own bulk volume, without being relaxed again. PBEsol+SOC adds spin–orbit coupling to PBEsol's converged potential, without further self-consistency. The self-consistent run, which gives the work function, has a Gaussian smearing of 0.06 eV, and k-points that span 60 Å or more. In its fixed potential we took the bands and their slopes at 1341 k-points in r²SCAN, on a mesh that is 3 times as fine near the Fermi level. Our own script then continued each level linearly across its cell of that mesh, found the chemical potential at 300 K, and averaged the number of open channels over the electrons' energies. The bulk's values are calculated likewise, along the same direction. The nominal thickness is that of a layer that holds the conductor's atoms at the bulk's mean volume for an atom. The adsorption energy is over the bare film and half of a molecule of Cl2, at 0 K and with no zero-point energy, so a negative one binds. 1 fΩ m² is 10⁻¹⁵ Ω m², and one quantum is 77.5 µS.", "structure_found_by": "It's a flat cut through the crystal. It keeps r²SCAN's bulk lattice along its plane, in the shortest repeat. PBEsol relaxed all its atoms, both as cut and from a shaken start with no symmetry. The shaken one ended no lower, to within 4 meV, so r²SCAN then relaxed the other. Longer repeats and other packings weren't searched, so it needn't be the lowest form, and a real film might reconstruct or break up. One Cl atom in each 2 of those repeats was then set on the upper face at 6 places in turn, and the whole film was shaken and relaxed in PBEsol. Those ended up to 0.60 eV apart, and r²SCAN relaxed the lowest, in any symmetry that it nearly had and that cost it no energy. Other coverages, other orders and starts beneath the face weren't tried. The cover has one atom in every 2 repeats of the bare film, or 7.0 per nm². It's perfectly ordered, so it changes the bands but scatters nothing. Its atoms lie 3.2 Å apart, in rows that are 4.5 Å apart and run at 55° to [1-1-1] and 0° to [001]. r²SCAN's relaxation has 0.1 eV of smearing, and k-points that span 40 Å or more. With those it also tried a start with parallel moments and one with mixed signs. No moment of 0.1 μB stayed that lowers the cell by 3 meV, so the final runs start with no spin.", "tests": "Our sums gave free electrons' exact conductance within 1% in one, two and three dimensions, but they can miscount at a node or a small gap, usually upwards, unless the mesh there is very fine. Several metals' bulk conductances are within about 1% of those that a second code, our DFT code, gave by another method, and CoSi's and CuAl2's within 3%. A finer mesh moved most tested bulks' by at most about 1%. In seven films, of Cu, Ru, Mo, NiAl, MoP, CoSi and NbAs, a cutoff of 600 eV, 5 Å more vacuum, denser k-points or a finer mesh for the bands moved r²SCAN's conductance by at most 1.1%, its excess energy by 0.4% and its work function by 0.03 eV (0.7%). ", "lab_check": "The conductance hasn't been checked against measurements. The work functions missed our check, on 24 clean faces of ten elements, in films of 1.5 nm or more, against Derry, Kern and Worth's recommended values (as arXiv:1902.07811 quotes them). On average r²SCAN's were 0.28 eV (5.9%) off, PBEsol's 0.20 eV (4.2%) and RPBE's 0.41 eV (8.7%), mostly too low, where our mark was 5%. Their changes between faces were 38 to 43% off, against a mark of 35%, though about 89% had the right sign.", "results": {"r²SCAN": {"ballistic_conductance_along": {"[1-1-1]": {"in_quanta_of_2e2_over_h_per_nm_of_width": 8.93, "per_area_of_the_cross_section_per_fOhm_m2": 1.03, "the_bulk's_per_fOhm_m2": 0.834, "over_the_bulk's": 1.23, "over_the_bare_film's": 0.766, "quanta_with_the_chemical_potential_shifted_by_eV": {"-0.2": 8.24, "-0.1": 8.72, "+0.1": 8.69, "+0.2": 8.16}, "conductivity_over_the_bulk's_if_all_states_had_one_lifetime": 0.716}, "[001]": {"in_quanta_of_2e2_over_h_per_nm_of_width": 8.49, "per_area_of_the_cross_section_per_fOhm_m2": 0.977, "the_bulk's_per_fOhm_m2": 0.875, "over_the_bulk's": 1.12, "over_the_bare_film's": 0.771, "quanta_with_the_chemical_potential_shifted_by_eV": {"-0.2": 7.28, "-0.1": 7.75, "+0.1": 8.02, "+0.2": 7.7}, "conductivity_over_the_bulk's_if_all_states_had_one_lifetime": 0.644}}, "density_of_states_at_the_chemical_potential_per_eV_and_atom_of_the_conductor": 0.802, "the_bulk's_density_of_states": 0.37, "mean_of_the_two_faces'_work_functions_eV": 4.66, "adsorption_energy_eV_per_atom": -2.66}, "PBEsol": {"lengths_scaled_by": 0.9949, "ballistic_conductance_along": {"[1-1-1]": {"in_quanta_of_2e2_over_h_per_nm_of_width": 9.35, "per_area_of_the_cross_section_per_fOhm_m2": 1.08, "the_bulk's_per_fOhm_m2": 0.953, "over_the_bulk's": 1.14, "over_the_bare_film's": 0.725, "quanta_with_the_chemical_potential_shifted_by_eV": {"-0.2": 9.15, "-0.1": 9.21, "+0.1": 9.16, "+0.2": 8.84}, "conductivity_over_the_bulk's_if_all_states_had_one_lifetime": 0.672}, "[001]": {"in_quanta_of_2e2_over_h_per_nm_of_width": 8.5, "per_area_of_the_cross_section_per_fOhm_m2": 0.984, "the_bulk's_per_fOhm_m2": 0.989, "over_the_bulk's": 0.994, "over_the_bare_film's": 0.693, "quanta_with_the_chemical_potential_shifted_by_eV": {"-0.2": 8.15, "-0.1": 8.24, "+0.1": 8.31, "+0.2": 8.2}, "conductivity_over_the_bulk's_if_all_states_had_one_lifetime": 0.598}}, "density_of_states_at_the_chemical_potential_per_eV_and_atom_of_the_conductor": 0.82, "the_bulk's_density_of_states": 0.442, "mean_of_the_two_faces'_work_functions_eV": 4.65, "adsorption_energy_eV_per_atom": -2.65}, "RPBE": {"lengths_scaled_by": 1.008, "ballistic_conductance_along": {"[1-1-1]": {"in_quanta_of_2e2_over_h_per_nm_of_width": 9.05, "per_area_of_the_cross_section_per_fOhm_m2": 1.03, "the_bulk's_per_fOhm_m2": 0.862, "over_the_bulk's": 1.2, "over_the_bare_film's": 0.75, "quanta_with_the_chemical_potential_shifted_by_eV": {"-0.2": 8.66, "-0.1": 8.76, "+0.1": 8.81, "+0.2": 8.4}, "conductivity_over_the_bulk's_if_all_states_had_one_lifetime": 0.702}, "[001]": {"in_quanta_of_2e2_over_h_per_nm_of_width": 8.4, "per_area_of_the_cross_section_per_fOhm_m2": 0.959, "the_bulk's_per_fOhm_m2": 0.901, "over_the_bulk's": 1.06, "over_the_bare_film's": 0.734, "quanta_with_the_chemical_potential_shifted_by_eV": {"-0.2": 7.81, "-0.1": 7.85, "+0.1": 7.98, "+0.2": 7.87}, "conductivity_over_the_bulk's_if_all_states_had_one_lifetime": 0.628}}, "density_of_states_at_the_chemical_potential_per_eV_and_atom_of_the_conductor": 0.866, "the_bulk's_density_of_states": 0.428, "mean_of_the_two_faces'_work_functions_eV": 4.5, "adsorption_energy_eV_per_atom": -2.15}, "PBEsol+SOC": {"lengths_scaled_by": 0.9949, "ballistic_conductance_along": {"[1-1-1]": {"in_quanta_of_2e2_over_h_per_nm_of_width": 8.16, "per_area_of_the_cross_section_per_fOhm_m2": 0.944, "the_bulk's_per_fOhm_m2": 0.869, "over_the_bulk's": 1.09, "over_the_bare_film's": 0.692, "quanta_with_the_chemical_potential_shifted_by_eV": {"-0.2": 8.35, "-0.1": 8.18, "+0.1": 8.05, "+0.2": 8.36}, "conductivity_over_the_bulk's_if_all_states_had_one_lifetime": 0.629}, "[001]": {"in_quanta_of_2e2_over_h_per_nm_of_width": 7.26, "per_area_of_the_cross_section_per_fOhm_m2": 0.841, "the_bulk's_per_fOhm_m2": 0.89, "over_the_bulk's": 0.944, "over_the_bare_film's": 0.642, "quanta_with_the_chemical_potential_shifted_by_eV": {"-0.2": 7.72, "-0.1": 7.37, "+0.1": 7.22, "+0.2": 7.66}, "conductivity_over_the_bulk's_if_all_states_had_one_lifetime": 0.588}}, "density_of_states_at_the_chemical_potential_per_eV_and_atom_of_the_conductor": 0.841, "the_bulk's_density_of_states": 0.411}}, "agreement_on_the_conductance_per_area": {"[1-1-1]": {"range_across_methods_as_percent_of_their_mean": 14, "it_is": "above the bulk's in every method"}, "[001]": {"range_across_methods_as_percent_of_their_mean": 15, "it_is": "above the bulk's in some methods, and below it in others"}}, "inside_the_film": {"about": "In r²SCAN. The shares of the conductance along [1-1-1] weigh each state by its projections on the atoms' spheres, which favour d orbitals.", "layers": 3, "spacings_of_the_top_layers_in_the_bulk_and_here_A": [[2.244, 2.199], [2.244, 2.179]], "the_cover": {"atoms_per_nm2": 7.0, "height_over_the_conductor's_highest_atom_A": 1.88, "bonds_within_1.25_times_its_shortest_A": {"W": [2.45, 2.63, 2.63]}, "percent_of_the_conductance": 3.2}, "percent_of_the_conductance_by_layer_from_the_top": [["W2", 35.3], ["W2", 19.7], ["W2", 41.8]]}, "structure_in_r²SCAN": {"repeat_A": [[1.8318, 2.5906, 0.0], [-3.6636, 2.5906, 0.0]], "currents'_directions": {"[1-1-1]": [1.0, 0.0, 0.0], "[001]": [0.577, 0.816, 0.0]}, "atoms_A": [["W", -0.075, 0.017, 7.563], ["W", 0.863, 1.297, 9.724], ["W", 0.026, -0.054, 11.976], ["W", -0.979, 2.6, 7.539], ["W", -0.056, 3.889, 9.737], ["W", -1.002, 2.615, 11.884], ["Cl", 0.187, 1.775, 13.856]]}, "notes_on_the_results": {"doubts": ["Cl atoms this close in their rows probably repel one another, so they bind more weakly than in a sparser cover, and their overlap may be much of the change in conductance."]}, "run_times": ["r²SCAN relaxation of a bulk crystal, in VASP, 2 runs (1 atoms): 13 to 32 s each on 16 vCPUs (AMD EPYC, Intel Xeon).", "r²SCAN bands of a bulk crystal, in VASP (1 atoms): 272 s on 16 vCPUs (AMD EPYC).", "PBEsol relaxation of a bulk crystal, in VASP, 2 runs (1 atoms): 5 to 12 s each on 16 vCPUs (AMD EPYC).", "PBEsol bands of a bulk crystal, in VASP (1 atoms): 67 s on 16 vCPUs (Intel Xeon).", "RPBE relaxation of a bulk crystal, in VASP, 2 runs (1 atoms): 11 to 16 s each on 16 vCPUs (AMD EPYC, Intel Xeon).", "RPBE bands of a bulk crystal, in VASP (1 atoms): 48 s on 16 vCPUs (Intel Xeon).", "PBEsol bands with spin–orbit coupling of a bulk crystal, in VASP (1 atoms): 193 s on 16 vCPUs (Intel Xeon).", "PBEsol relaxation of a film, in VASP, 9 runs (3 to 7 atoms): 41 to 556 s each on 16 vCPUs (AMD EPYC, Intel Xeon).", "r²SCAN relaxation of a film, in VASP, 2 runs (3 to 7 atoms): 88 to 482 s each on 16 vCPUs (AMD EPYC, Intel Xeon).", "r²SCAN single point of a film, in VASP, 5 runs (3 to 7 atoms): 110 to 637 s each on 16 vCPUs (AMD EPYC, Intel Xeon).", "r²SCAN bands of a film, in VASP, 2 runs (3 to 7 atoms): 2,024 to 6,566 s each on 16 vCPUs (AMD EPYC).", "r²SCAN single point of a bulk crystal, in VASP (1 atoms): 51 s on 16 vCPUs (Intel Xeon).", "PBEsol bands of a film, in VASP, 2 runs (3 to 7 atoms): 1,108 to 1,934 s each on 16 vCPUs (AMD EPYC, Intel Xeon).", "PBEsol single point of a bulk crystal, in VASP (1 atoms): 38 s on 16 vCPUs (Intel Xeon).", "RPBE bands of a film, in VASP, 2 runs (3 to 7 atoms): 863 to 2,138 s each on 16 vCPUs (Intel Xeon).", "RPBE single point of a bulk crystal, in VASP (1 atoms): 40 s on 16 vCPUs (Intel Xeon).", "PBEsol bands with spin–orbit coupling of a film, in VASP, 2 runs (3 to 7 atoms): 4,916 to 11,034 s each on 16 vCPUs (AMD EPYC).", "r²SCAN relaxation of a molecule, in VASP, 2 runs (2 atoms): 20 to 36 s each on 16 vCPUs (Intel Xeon).", "r²SCAN single point of a molecule, in VASP (2 atoms): 18 s on 16 vCPUs (AMD EPYC).", "PBEsol single point of a film, in VASP (3 atoms): 49 s on 16 vCPUs (Intel Xeon).", "PBEsol relaxation of a molecule, in VASP, 2 runs (2 atoms): 10 to 11 s each on 16 vCPUs (Intel Xeon).", "PBEsol single point of a molecule, in VASP (2 atoms): 6 s on 16 vCPUs (Intel Xeon).", "RPBE single point of a film, in VASP (3 atoms): 47 s on 16 vCPUs (AMD EPYC).", "RPBE relaxation of a molecule, in VASP, 2 runs (2 atoms): 8 to 14 s each on 16 vCPUs (AMD EPYC).", "RPBE single point of a molecule, in VASP (2 atoms): 9 s on 16 vCPUs (AMD EPYC)."]}